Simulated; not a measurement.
{"formula": "RbKH", "space_group": "R-3m", "property": "band gap", "method": {"name": "HSE06, without phonons or spin–orbit coupling", "program": "dft", "known_error": "In our tests HSE06 closed several narrow gaps, of up to 0.3 eV, and an optical one of 0.75 eV. A zero can also be false where the real crystal has a lower symmetry."}, "structure": {"cell": {"a": 4.302, "c": 45.155}, "sites": [["Rb", "6c", 0, 0, 0.2391], ["K", "3a", 0, 0, 0], ["K", "3b", 0, 0, 0.5], ["H", "6c", 0, 0, 0.1326]], "relaxed_in": "r²SCAN+rVV10", "starting_structure": "a calculated one from the Alexandria database"}, "values": {"band_gap_eV": 0.0}, "ground_state": {"method": "r²SCAN+rVV10", "program": "dft", "energy_above_hull_meV_per_atom": 66, "band_gap_eV": 0.0, "magnetic_order": "none"}, "notes_on_the_results": {"notes": ["The remaining notes are on the crystal's structure and ground state.", "The crystal's relaxation began in space group C2 with 6 atoms in the primitive cell, and ended within 0.03 Å of the higher symmetry of space group R-3m."]}, "run_times": {"this_property": ["HSE06 single point with band energies (6 atoms, 98 k-points, bands at 9 k-points): 39 s on 16 vCPUs (Intel Xeon)."]}}